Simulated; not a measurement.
{"formula": "NaLi2CuF6", "space_group": "R3", "property": "magnetic ordering temperature, exchange couplings and magnons", "method": {"name": "r²SCAN fit to collinear orders' energies, with a classical Monte Carlo", "program": "The DFT code and UppASD 6.0.2", "known_error": "Our tests had too few crystals with such spins to give its error."}, "notes": ["The couplings are from the energies of collinear orders, with the relaxed crystal held. 18 runs were made, in cells of up to 40 atoms. The k-meshes have 24 to 49 points.", "The Curie–Weiss temperature is much rougher than an ordering temperature, and can have the wrong sign where couplings compete.", "With the same couplings, quantum spins S would have mean-field and Curie–Weiss temperatures (S + 1)/S times as large as these classical ones.", "The remaining notes are on the crystal's structure and ground state.", "r²SCAN can choose the wrong magnetic order, or give one to a crystal that really has none."], "caution": "Some of these results are doubtful; see the notes after them.", "structure": {"cell": {"a": 5.096, "c": 14.07}, "sites": [["Na", "3a", 0, 0, 0], ["Li", "3a", 0, 0, 0.2031], ["Li", "3a", 0, 0, 0.7177], ["Cu", "3a", 0, 0, 0.5138], ["F", "9b", 0.0182, 0.3464, 0.1097], ["F", "9b", 0.0628, 0.7015, 0.2641]], "relaxed_in": "r²SCAN", "starting_structure": "a calculated one from the Alexandria database"}, "values": {"curie_temperature_K": null}, "ground_state": {"method": "r²SCAN", "program": "dft", "energy_above_hull_meV_per_atom": 13, "magnetic_order": "ferromagnetic"}, "notes_on_the_results": {"notes": ["This fit gave KCuF₃ five times its measured temperature, so with spins on Cu none of the figures below is given as a value.", "They are fitted to E = −Σ J e·e over pairs of unit vectors, so a positive J favours parallel spins. There are 6 couplings, out to 9.1 Å, which take in those of longer bonds. Of the couplings, 1 is too small to tell from none, and taken as none. The fit misses the energies by 0.00 meV per spin, where those energies span 0.77 meV per spin. The spins are Cu 2.0 μB, by the orders' net moments.", "The chief couplings in meV, each with the first atom's number of such neighbours: Cu–Cu +0.10 (6 at 5.10 Å), +0.10 (6 at 5.54 Å), 0.00 (6 at 7.53 Å), 0.00 (6 at 8.83 Å), 0.00 (6 at 9.09 Å).", "All of one atom's couplings add up to: Cu +1.18 meV.", "In the model this order is stable against every small turn, so no spiral, canting or other order lies lower.", "In a classical Monte Carlo (UppASD) it orders at 3.6 K, against 4.6 K in mean field. The Curie–Weiss temperature is +4.6 K for these classical spins.", "Magnons, by UppASD's linear spin-wave theory without anisotropy: their band is 1.6 meV wide, and the stiffness D of ħω = Dq² is 5.4 meV Å², the geometric mean of three principal values that run from 4.9 to 6.5. That is an exchange stiffness A of 0.04 pJ/m.", "The remaining notes are on the crystal's structure and ground state.", "Without a U, the gap in r²SCAN of a compound with moments on an open d shell can be several times too narrow."]}, "run_times": {"this_property": ["r²SCAN single point, 2 runs (20 atoms, 49 k-points, spin-polarised): 18 s each on 4 vCPUs (Intel Xeon).", "r²SCAN single point, 16 runs (spin-polarised): from 9 s (20 atoms, 48 k-points) to 33 s (40 atoms, 24 k-points) on 16 vCPUs (Intel Xeon), summing to 4.5 min.", "UppASD, classical Heisenberg Monte Carlo temperature scan with the model's ground state and spin waves (1 spin and 15 couplings per cell, supercells of some thousands of spins): 23 s on 16 vCPUs (Intel Xeon).", "Together these used 80 vCPU-minutes."]}}